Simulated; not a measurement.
{"formula": "HfZrMnIr", "space_group": "F-43m", "property": "vacancy", "of": {"defect": "Ir vacancy", "ends_as": "Mn on Ir's site beside a vacancy of Mn", "charge": 0}, "method": {"name": "r²SCAN supercell, relaxed in a fixed cell", "program": "dft", "known_error": "In 25 pure metals the vacancy's energy was 0.3 eV from the measured one on average and up to 1.1 eV off; no alloy or metallic compound was checked, and of magnetic compounds only two oxides, whose O vacancies were 0.3 and 0.9 eV too high."}, "notes": ["It is in a supercell of 64 atoms that repeats every 11.2 Å.", "In the compound the chemical potential of Ir is at most its element's, and wherever it is lower, the vacancy costs less by as much.", "The values leave out spin–orbit coupling."], "caution": "Some of these results are doubtful; see the notes after them.", "values": {"formation_energy_with_its_atom_put_in_its_element_eV": 2.35, "the_same_with_no_atom_moved_eV": 3.7, "element_as": "fcc Ir (space group Fm-3m)", "change_of_net_moment_muB": 0.0}, "structure": {"cell": {"a": 6.443}, "sites": [["Hf", "4a", 0, 0, 0], ["Zr", "4b", 0.5, 0.5, 0.5], ["Mn", "4c", 0.25, 0.25, 0.25], ["Ir", "4d", 0.75, 0.75, 0.75]], "relaxed_in": "r²SCAN", "starting_structure": "a calculated one from the Alexandria database"}, "ground_state": {"method": "r²SCAN", "program": "dft", "energy_above_hull_meV_per_atom": 94, "magnetic_order": "none"}, "notes_on_the_results": {"notes": ["Relaxing moves the nearest atoms: 4 Hf by 0.05 Å inwards; 4 Zr by 0.07 Å inwards on average; 6 Mn by between 3.21 Å inwards and 0.01 Å outwards. One Mn atom moves into the empty site and leaves its own, so the defect is an antisite beside a vacancy of Mn. The distances that shorten by 0.4 Å or more, to under 3.6 Å, are 2 Hf–Mn from 5.34 to 2.73 Å, 2 Mn–Zr from 5.34 to 2.73 Å, 1 Mn–Mn from 6.44 to 3.22 Å and 4 Mn–Mn from 4.56 to 3.23 Å.", "The defect shifts the Fermi level of so small a cell, so the energy can lie 0.5 eV above a lone defect's.", "A learned potential (PET-OMat) gave DFT its first guess, and found no other low minimum by pushing the atoms around this vacancy. The potential also relaxed nearby atoms of other elements into the empty site. Only its lowest result was a further starting structure for DFT, with one Mn moved in from 3.2 Å away. That led to the lowest form. A form with the site still empty could persist behind a barrier, which wasn't calculated. Such a search can miss a still lower form. Also relaxed: the same site from its first guess, 0.75 eV higher (its largest move is Zr's 0.14 Å)."]}, "run_times": {"this_property": ["The learned potential PET-OMat, relaxations of a supercell with a vacancy (63 atoms, 1 defect position): 20 s on 16 vCPUs (Intel Xeon).", "r²SCAN relaxation in a fixed cell (63 atoms, 3×3×3 k-mesh, 4 steps): 22 s on 16 vCPUs (AMD EPYC).", "r²SCAN single point, 4 runs (63 atoms): from 17 s (3×3×3 k-mesh) to 68 s (6×6×6 k-mesh) on 16 vCPUs (AMD EPYC), summing to 2.8 min.", "r²SCAN single point, 2 runs (4 atoms): 3 s (432 k-points) and 7 s (3,456 k-points) on 4 vCPUs (AMD EPYC).", "r²SCAN relaxation in a fixed cell, 2 runs (3×3×3 k-mesh): 18 min (64 atoms, 4 steps) and 26 min (63 atoms, 6 steps) on 4 vCPUs (Intel Xeon).", "r²SCAN single point, 3 runs (63 atoms): from 6.8 min (3×3×3 k-mesh, spin-polarised) to 12 min (6×6×6 k-mesh) on 16 vCPUs (Intel Xeon), summing to 30 min.", "Together these used 12 vCPU-hours.", "Its runs, timed or not, include those on the perfect crystal, but not any shared ones behind its element's energy.", "Besides those, the learned potential PET-OMat, relaxations with an atom of another element moved into the empty site: 3 min on 16 vCPUs (Intel Xeon), for 64 vacancies at once."]}}